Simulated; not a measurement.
{"formula": "Pa2OBr8", "space_group": "Immm", "property": "relaxed structure and formation energy", "method": {"name": "r²SCAN+rVV10", "program": "dft", "known_error": "On compounds of Pa to Cm in our tests, with or without rVV10, it missed over 50 measured formation enthalpies by 0.07 to 0.08 eV per atom and 147 volumes by 2.2% on average. Its competing phases and elements may have used any of our builds. Put on one zero, their energies agreed within 0.13 meV per atom in nine of ten, but about one magnetic run in fifty ended in another state."}, "notes": ["The values with spin–orbit coupling rest on a further run, with no atom moved. All the others leave it out. With Pa to Cm we haven't tested the coupling's effect on the formation energy against measurement, and it can differ much between functionals and between programs.", "The hull is built from a list of measured and predicted phases of these elements, in the same method. Most of those were relaxed by a learned potential and then loosely by DFT, which in a few left the potential's cell as it was.", "In our tests the cohesive energies of Th to Cm missed by up to 1 eV per atom.", "A label such as Br1 counts that element's sites, in the structure's order.", "The formation energy is relative to tetragonal Pa, O₂ molecules and solid Br₂.", "Our list of phases has no other structure of this formula, so none was compared.", "Few compounds of Pa have been made, so a missing competing phase is likelier than usual.", "Protactinium has no stable isotope, so this crystal is radioactive.", "Where empty 5f levels set the gap, that in r²SCAN+rVV10 can be far narrower than a hybrid functional's, and we haven't tested it against measurement.", "With spin–orbit coupling a gap in r²SCAN+rVV10 is usually too narrow, so it needn't be nearer the real one than the gap without."], "caution": "Some of these results are doubtful; see the notes after them.", "structure": {"cell": {"a": 5.705, "b": 10.608, "c": 13.485}, "sites": [["Pa", "4i", 0, 0, 0.1528], ["O", "2a", 0, 0, 0], ["Br", "4i", 0, 0, 0.3502], ["Br", "4j", 0.5, 0, 0.143], ["Br", "8l", 0, 0.2505, 0.1446]], "relaxed_in": "r²SCAN+rVV10", "before_relaxation": {"source": "a calculated one from the Alexandria database", "space_group": "Immm", "cell": {"a": 5.753, "b": 11.584, "c": 15.715}, "sites": [["Pa", "4i", 0, 0, 0.1325], ["O", "2a", 0, 0, 0], ["Br", "4i", 0, 0, 0.3025], ["Br", "4j", 0.5, 0, 0.1315], ["Br", "8l", 0, 0.2308, 0.1301]]}}, "values": {"formation_energy_eV_per_atom": -1.807, "energy_above_hull_meV_per_atom": 78, "cohesive_energy_eV_per_atom": 4.39, "band_gap_eV": 2.19, "gap_is_direct": false, "least_direct_gap_eV": 2.21, "density_g_per_cm3": 4.55, "volume_Å3_per_atom": 37.09, "magnetic_order": "none", "formation_energy_with_spin_orbit_eV_per_atom": -1.821, "band_gap_with_spin_orbit_eV": 1.95, "least_direct_gap_with_spin_orbit_eV": 1.97, "dimensions_of_bonding": 1, "is_polar": false, "nearest_neighbours_Å": {"Pa–O": 2.06, "Pa–Br": 2.66}, "neighbours": {"Pa": "1 O at 2.06 Å and 5 Br (3 at 2.66 and 2 at 2.86 Å) [PaOBr₅ octahedron]", "O": "2 Pa at 2.06 Å (180° apart)", "Br1": "1 Pa at 2.66 Å", "Br2": "2 Pa at 2.86 Å (175° apart)", "Br3": "1 Pa at 2.66 Å"}, "lowest_mixture_of_other_formulas": [{"formula": "PaBr5", "space_group": "P2_1/c", "share_of_atoms": 0.545, "formation_energy_eV_per_atom": -1.562, "structure_is_from": "the Materials Project"}, {"formula": "PaOBr3", "space_group": "C2/m", "share_of_atoms": 0.455, "formation_energy_eV_per_atom": -2.273, "structure_is_from": "the Materials Project"}], "energy_above_that_mixture_meV_per_atom": 78}, "notes_on_the_results": {"notes": ["DFT reaches this structure both by itself and after a learned potential has taken the relaxation's first steps. No distortion of lower symmetry was looked for, except any that an order of spins or orbitals brings, so the crystal may be unstable against one.", "The crystal's relaxation moved far from the starting structure.", "Through its 1 O and 5 Br, Pa shares corners with 3 Pa (Pa–O/Br–Pa 175 to 180°).", "The strongest bonds, judged by their lengths, form chains, and the shortest contact between those is Br–Br at 3.89 Å.", "No moments survive from a start with parallel spins.", "The band gap is indirect, from the zone-boundary point k = (0, 0, 1) to the zone-boundary point k = (0.5, 0.5, 0). The least direct gap lies at a point near k = (0.44, 0, 0). Here k is in the reciprocal axes of the conventional cell."]}, "run_times": {"relaxation_and_ground_state": ["The learned potential PET-MAD, first guess at the structure, which DFT may not use (11 atoms): 12 s on 4 vCPUs (AMD EPYC).", "r²SCAN+rVV10 single point, 3 runs (11 atoms, 24 k-points): from 12 s (spin-polarised) to 14 s on 4 vCPUs, summing to 40 s.", "r²SCAN+rVV10 relaxation, 3 runs (11 atoms): from 22 s (24 k-points, 4 steps) to 73 s (24 k-points, 8 steps) on 4 vCPUs (Intel Xeon), summing to 2.6 min.", "r²SCAN+rVV10 relaxation (11 atoms, 135 k-points, 2 steps): 7 s on 16 vCPUs (AMD EPYC).", "r²SCAN+rVV10 single point with band energies, 2 runs (11 atoms, 32 k-points): 10 s (bands at 60 k-points) and 15 s (bands at 37 k-points) on 16 vCPUs (Intel Xeon).", "r²SCAN+rVV10 single point with band energies (11 atoms, 32 k-points, bands at 11 k-points): 31 s on 4 vCPUs (Intel Xeon).", "r²SCAN+rVV10+SOC single point with band energies, 2 runs (11 atoms, 24 k-points): 12 s (with a search for the band edges over many further k-points) and 14 s (bands at 11 k-points) on 16 vCPUs (Intel Xeon).", "Together these used 32 vCPU-minutes."]}}